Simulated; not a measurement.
{"formula": "Sr2Cu2O5", "space_group": "Ima2", "property": "magnetic moments under pressure", "method": {"name": "r²SCAN, from cells of slightly less and more volume with the shape and atoms relaxed, at 0 K", "program": "dft", "known_error": "In our tests of r²SCAN on three strongly magnetic metals, the net moment's fall with pressure was within 12% of the measured one in two of them, but three times too small in YFe₂, and in 29 crystals whose d ln m/d ln V was 1 or more, another meta-GGA found no magnetic order in half, and typically differed by a factor of two in the rest."}, "notes": ["The remaining notes are on the crystal's structure and ground state.", "Without a U, r²SCAN can turn an insulating oxide or halide with moments into a metal.", "r²SCAN can give a metal moments that are too large, or that the real one lacks, and can choose the wrong order."], "caution": "The crystal's structure or ground state is in some doubt; see the notes after the results.", "structure": {"cell": {"a": 15.99, "b": 5.387, "c": 5.432}, "sites": [["Sr", "8c", 0.1096, 0.0021, 0], ["Cu", "4a", 0, 0, 0.5007], ["Cu", "4b", 0.25, 0.5575, 0.0259], ["O", "4b", 0.25, 0.6317, 0.3523], ["O", "8c", 0.0019, 0.7488, 0.2529], ["O", "8c", 0.1394, 0.0183, 0.4922]], "relaxed_in": "r²SCAN", "starting_structure": "a calculated one from the Alexandria database"}, "values": {"log_moment_slope_with_log_volume": 4.72, "hydrostatic_bulk_modulus_GPa": 106}, "ground_state": {"method": "r²SCAN", "program": "dft", "energy_above_hull_meV_per_atom": 110, "magnetic_order": "antiferromagnetic"}, "notes_on_the_results": {"notes": ["With 2% less and more volume (steps of 0.02 in ln V), and the shape and atoms relaxed, in the same magnetic order, the pressure changes by +2.23 and −2.01 GPa, which is a bulk modulus of 106 GPa. Each 1% of volume changes a by 0.58%, b by 0.21% and c by 0.21%.", "The integral of the spin density's size, which is 0.08 μB per atom, changes by −7.36% when squeezed and by +11.54% when stretched, so d ln m/d ln V is 4.72.", "The remaining notes are on the crystal's structure and ground state.", "Another structure of this formula, one from the Materials Project in space group Pbam, lies 55 meV per atom below the crystal."]}, "run_times": {"this_property": ["r²SCAN relaxation in a fixed cell, 6 runs (36 atoms, 196 k-points, spin-polarised): from 2.2 min (2 steps) to 9.4 min (5 steps) on 16 vCPUs (Intel Xeon), summing to 28 min."]}}